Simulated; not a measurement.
{"formula": "Cu2O2F", "space_group": "C2/c", "property": "Bader charges", "method": {"name": "r²SCAN, with Bader's analysis of the density", "program": "our DFT code", "known_error": "In our tests on over 100 crystals, our DFT code's and VASP's mean charges of an element differed by 0.01 e in the median, and by about 0.3 e at most, in perchlorates, where our DFT code's match a calculation with all the electrons."}, "notes": ["A Bader charge is not an oxidation state: in a salt it's usually smaller, and in an alloy it also counts how the atoms share the space.", "Our own script averages the atoms' charges, and gives any maximum of the density on a bond between two like atoms of a non-metal or metalloid to those atoms.", "Electrons between the atoms, as in an electride, count as an atom's unless the density has a maximum there.", "The remaining notes are on the crystal's structure and ground state.", "Without a U, r²SCAN can turn an insulating oxide or halide with moments into a metal.", "r²SCAN can give a metal moments that are too large, or that the real one lacks, and can choose the wrong order."], "structure": {"cell": {"a": 9.652, "b": 4.649, "c": 6.629, "beta": 132.15}, "sites": [["Cu", "8f", 0.1764, 0.0078, 0.0269], ["O", "8f", 0.1754, 0.177, 0.7707], ["F", "4e", 0, 0.2657, 0.25]], "relaxed_in": "r²SCAN", "starting_structure": "a calculated one from the Alexandria database"}, "values": {"mean_charges_e": {"Cu": 1.29, "O": -0.95, "F": -0.68}, "mean_basin_volumes_Å3": {"Cu": 9.4, "O": 12.1, "F": 12.1}}, "ground_state": {"method": "r²SCAN", "program": "our DFT code", "energy_above_hull_meV_per_atom": 89, "magnetic_order": "antiferromagnetic"}, "run_times": {"this_property": ["Our DFT code, r²SCAN single point with Bader charges (10 atoms, 864 k-points, spin-polarised): 86 s on 16 vCPUs (AMD EPYC)."]}}